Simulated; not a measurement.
{"formula": "Na5AmO4", "space_group": "Immm", "property": "band gap", "method": {"name": "HSE06, without phonons or spin–orbit coupling", "program": "our DFT code", "known_error": "We have no test on such magnets, and in our tests on four magnetic dioxides of actinides HSE06 missed the measured gap by 0.3 eV on average."}, "notes": ["The least direct gap is taken within one spin.", "With americium this gap may depend on the code: in our one test, of its diiodide, VASP's was 0.4 eV narrower than our DFT code's.", "HSE06 with spin–orbit coupling isn't set up here for magnets.", "Spin–orbit coupling, which is left out, splits a partly filled f shell, and may change this gap markedly.", "Coordinates of k are in the reciprocal axes of the conventional cell.", "The remaining notes are on the crystal's structure and ground state.", "Nearly all the compounds of Am from which the hull is built are copies of like elements' compounds, so a missing competing phase is likelier than usual.", "A partly filled 5f shell has several states in r²SCAN, and a calculation can end in one that is up to 0.1 eV per atom above the lowest, with another gap and another ranking of the magnetic orders. In our tests against measurement, r²SCAN bound trivalent americium too weakly, by about 0.8 eV for each Am atom, and tetravalent by 0.4. So it can make americium divalent where it really isn't.", "The ground state's moments on americium are the spins alone, without the orbital moments that spin–orbit coupling brings. In trivalent americium, the usual kind, the orbital moment cancels the spin, so americium may really have no moment.", "r²SCAN can give a metal moments that are too large, or that the real one lacks, and can choose the wrong order."], "caution": "The crystal's structure or ground state is in some doubt; see the notes after the results.", "values": {"band_gap_eV": 1.35, "gap_type": "indirect, but nearly direct", "valence_top_at": "zone-boundary point k = (0, 0.5, 0.5)", "conduction_bottom_at": "Γ", "least_direct_gap_eV": 1.37, "least_direct_gap_at": "Γ", "band_gap_with_spin_orbit_eV": null}, "structure": {"cell": {"a": 3.604, "b": 6.326, "c": 13.052}, "sites": [["Na", "2a", 0, 0, 0], ["Na", "8l", 0, 0.2333, 0.3245], ["Am", "2d", 0.5, 0, 0.5], ["O", "4h", 0, 0.2407, 0.5], ["O", "4j", 0.5, 0, 0.309]], "relaxed_in": "r²SCAN", "starting_structure": "a guess, made by putting other elements into another crystal's structure, with its cell estimated from like compounds, by learned potentials and a fit to DFT's volumes"}, "ground_state": {"method": "r²SCAN", "program": "our DFT code", "energy_above_hull_meV_per_atom": 42, "band_gap_eV": 0.0, "band_gap_with_spin_orbit_eV": 0.0, "magnetic_order": "ferromagnetic", "kind_of_order_is_decided_in_this_method": false}, "notes_on_the_results": {"notes": ["Both edges belong to the majority spin.", "The structure was relaxed as a metal's, since r²SCAN leaves it no gap.", "The remaining notes are on the crystal's structure and ground state.", "The magnetic order is undecided, since the lowest states are too close to rank with confidence.", "r²SCAN puts the filled 5f levels of americium too high and the empty ones too low, which can close a gap, and then makes its magnetic order unreliable. Such salts are usually insulators, so the real crystal may well have a gap.", "Spin–orbit coupling takes the ground state's density of states at the Fermi level from 0.03 to 0.05 per eV per atom."]}, "run_times": {"this_property": ["Our DFT code, HSE06 single point with band energies, 2 runs (10 atoms, 135 k-points, bands at 7 k-points, spin-polarised): 3.0 to 3.9 min each on 16 vCPUs (Intel Xeon).", "Our DFT code, PBEsol+U single point, 2 runs (10 atoms, 16 k-points, spin-polarised): 4 s each on 4 vCPUs (Intel Xeon).", "Our DFT code, PBEsol+U search for the lowest filling of the orbitals (10 atoms, 16 k-points, spin-polarised, light settings): 10 s on 4 vCPUs (Intel Xeon).", "Together these used 1.9 vCPU-hours."]}}